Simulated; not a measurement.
{"formula": "W2N", "space_group": "P6_3/mmc", "property": "phonon-limited electrical resistivity", "method": {"name": "Harmonic phonons and their coupling to the electrons by linear response in PBEsol, with spin–orbit coupling, and then the Boltzmann equation, whose result our own script scales to the converged plasma energy", "program": "dft", "known_error": "In our tests on 16 heavy metals it gave 0.6 to 1.3 times the measured resistivities, and typically 0.85 times."}, "notes": ["The mesh of phonons stands for a supercell 11 Å wide. The electrons' smearing of 0.4 eV, with which the phonons were calculated, can hide a weak charge-density wave.", "The resistivity that is given without an axis is the inverse of the conductivity's mean over directions, the mean free path is a mean too, and the plasma energy a root mean square.", "In our tests on 19 superconductors, which were without spin–orbit coupling, λ in PBEsol missed the value inferred from experiment by a factor of 1.4 on average.", "It's in PBEsol since the DFT code's linear response in r²SCAN doesn't take spin–orbit coupling."], "caution": "Some of these results are doubtful; see the notes after them.", "values": {"resistivity_300K_microohm_cm": 24, "resistivity_by_axis_300K_microohm_cm": {"a": 22, "c": 28}, "resistivity_rise_300K_percent_per_K": 0.39, "resistivity_77K_microohm_cm": 3.0, "resistivity_of_8nm_wire_along_best_of_three_axes_300K_microohm_cm": 31, "current_weighted_mean_free_path_300K_nm": 4.6, "drude_lifetime_300K_fs": 8.8, "electronic_thermal_conductivity_by_wiedemann_franz_300K_W_per_m_K": 31, "plasma_energy_eV": 4.8, "root_mean_square_fermi_speed_1e6_m_per_s": 0.45, "states_of_both_spins_at_fermi_level_per_eV_per_atom": 0.53, "electron_phonon_coupling_lambda": 0.48, "transport_electron_phonon_coupling": 0.51, "phonon_energy_below_which_half_of_the_transport_coupling_lies_meV": 21}, "measured": ["Measured on W2N (β, Fm-3m): resistivity 71 μΩ cm (298 K)."], "structure": {"cell": {"a": 2.85, "c": 10.33}, "sites": [["W", "4f", "1/3", "2/3", 0.6118], ["N", "2c", "1/3", "2/3", 0.25]], "relaxed_in": "r²SCAN", "starting_structure": "a calculated one from the Alexandria database"}, "ground_state": {"method": "r²SCAN", "program": "dft", "energy_above_hull_meV_per_atom": 72, "magnetic_order": "none"}, "notes_on_the_results": {"notes": ["The values aren't for the structure given, but for the one to which it relaxes again in PBEsol without spin–orbit coupling, where its volume is 1.2% smaller.", "In μΩ cm, the resistivity is 1207 times the transport coupling, λ_tr, over the square of the plasma energy in eV, times 0.90 for how fully 300 K excites the phonons, and times 1.00 for the rest: the current favours the states that scatter least, and the bands change within kT of the Fermi level. The rise with temperature and the value at 77 K are by Ziman's formula, which at 77 K lay 10 to 80% above the full Boltzmann equation in our tests.", "The wire is a square one along a, the best of three directions at right angles, whose walls scatter every electron diffusely.", "The mean free path isn't scaled to the converged plasma energy, and its convergence with the mesh for the Fermi surface wasn't checked. With an eighth of the points on the mesh for the Fermi surface, the resistivity comes out within 1%, and the wire's differs by 1%. The full mesh's density of states is within 3% of the converged one. The phonons' own mesh wasn't refined."]}, "run_times": {"this_property": ["PBEsol single point, 2 runs (6 atoms): 2 s (192 k-points) and 5 s (1,445 k-points) on 4 vCPUs (Intel Xeon).", "PBEsol relaxation, 2 runs (6 atoms): 20 s (1,445 k-points, 5 steps) and 21 s (676 k-points, 6 steps) on 4 vCPUs (Intel Xeon).", "PBEsol+SOC DFPT electron–phonon coupling with its ground state, Boltzmann resistivity and Eliashberg equations (6 atoms, 864 k-points, 32-point q-mesh, 16,384-point fine k- and q-mesh): 33 min on 60 vCPUs (AMD EPYC).", "Together these used 33 vCPU-hours."]}}